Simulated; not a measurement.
{"formula": "CaMgSiO4", "space_group": "Pnma", "property": "surface energy and band edges", "of": {"face": "(0 1 0)", "terminations": ["half a plane of Mg, with O at 0.29 Å beneath it as cut", "half a plane of Mg, with O at 0.29 Å beneath it as cut"]}, "method": {"name": "r²SCAN on a slab, with HSE06 for the band edges that are marked so", "program": "dft", "known_error": "In our tests on ten faces, ionisation energies were on average 0.4 eV off in HSE06 and 0.8 in r²SCAN, and up to 1.1 and 1.7 too low (MgO), and seven faces' affinities 0.3 and 0.4 eV off on average, and up to 0.9 and 1.2; the surface energy is untested."}, "notes": ["Those differ slightly, which adds to the error of any difference between the runs, and can by itself fail a check.", "The band edges are the crystal's own, and leave out the face's states in the gap, which either side may hold.", "The cut leaves half of one plane on each side, and a face that ends in a whole plane can have very different values.", "The cut breaks 11.2 Mg–O (2.08 to 2.18 Å) and 7.5 Ca–O (2.29 Å) bonds per nm², for the two new faces together.", "The slab's two sides end in the same planes, but their atoms may lie differently, so its energy and stress are their means, and any pair of numbers has one for each.", "The slab is bare and stoichiometric. A learned potential (PET-OMat) chose its cut and starting positions, from which r²SCAN relaxed it, with its middle held. A reconstruction may have been missed.", "The remaining notes are on the crystal's structure and ground state.", "The gap in r²SCAN is typically 20 to 30% too narrow, by our tests."], "caution": "Some of these results are doubtful; see the notes after them.", "structure": {"cell": {"a": 11.091, "b": 6.366, "c": 4.815}, "sites": [["Ca", "4c", 0.2236, 0.25, 0.4777], ["Mg", "4a", 0, 0, 0], ["Si", "4c", 0.4194, 0.25, 0.911], ["O", "4c", 0.0518, 0.25, 0.7476], ["O", "4c", 0.4232, 0.25, 0.2469], ["O", "8d", 0.1469, 0.5448, 0.2723]], "relaxed_in": "r²SCAN", "starting_structure": "a measured one from the Crystallography Open Database", "slab": {"atoms": 168, "thickness_A": 19.1, "surface_cell": {"a": 9.63, "b": 11.09, "gamma": 90.0}}}, "values": {"mean_surface_energy_J_per_m2": 1.55, "ionisation_energy_eV": [5.76, 6.0], "electron_affinity_eV": [0.31, 0.54], "ionisation_energy_hse06_eV": [6.53, 6.77], "electron_affinity_hse06_eV": [0.0, 0.24], "filled_surface_states_above_valence_top_eV": 0.63, "empty_surface_states_below_conduction_bottom_eV": 1.74, "mean_tensile_surface_stress_averaged_over_directions_N_per_m": 0.2, "outer_atoms_move_out_from_slab_middle_A": [{"Mg": -0.27}, {"Mg": -0.29}]}, "ground_state": {"method": "r²SCAN", "program": "dft", "energy_above_hull_meV_per_atom": 0, "magnetic_order": "none"}, "notes_on_the_results": {"notes": ["Relaxing moves O atoms by up to 1.1 Å, so the values are of a face that has rearranged, and may no longer end as it was cut.", "The remaining notes are on the crystal's structure and ground state.", "Learned potentials relaxed some other structures of this formula and put them higher, and DFT didn't calculate them, so one may still be lower."]}, "run_times": {"this_property": ["The learned potential PET-OMat, first guess at the structure, which DFT may not use (28 atoms): 9 s on 4 vCPUs (Intel Xeon).", "The learned potential PET-OMat, screening and relaxations of candidate slabs, 4 runs: from 2.3 min (at most 128 atoms, 1 face) to 8.7 min (at most 128 atoms, 13 faces) on 16 vCPUs (Intel Xeon), summing to 19 min.", "r²SCAN relaxation in a fixed cell (28 atoms, 12 k-points, cell with vacuum, 5 steps): 2.0 min on 4 vCPUs (AMD EPYC 7R43).", "r²SCAN relaxation in a fixed cell, 5 runs (cell with vacuum): from 33 s (56 atoms, 12 k-points, 4 steps) to 2.2 min (168 atoms, 4 k-points, 5 steps) on 16 vCPUs (AMD EPYC), summing to 6.3 min.", "r²SCAN single point, 5 runs: from 19 s (28 atoms, 60 k-points) to 48 s (28 atoms, 20 k-points, cell with vacuum) on 4 vCPUs, summing to 2.5 min.", "r²SCAN single point, 8 runs: from 21 s (56 atoms, 24 k-points) to 2.0 min (168 atoms, 6 k-points, cell with vacuum) on 16 vCPUs (AMD EPYC), summing to 7.6 min.", "r²SCAN single point with band energies, 3 runs (cell with vacuum): from 81 s (56 atoms, 20 k-points, bands at 22 k-points) to 4.8 min (168 atoms, 6 k-points, bands at 12 k-points) on 16 vCPUs (AMD EPYC), summing to 7.9 min.", "r²SCAN single point with band energies, 2 runs (28 atoms, bands at 1 k-point): 9 s (18 k-points) and 11 s (30 k-points) on 4 vCPUs (AMD EPYC).", "HSE06 single point (28 atoms, 18 k-points): 11 s on 16 vCPUs (AMD EPYC).", "HSE06 single point, 2 runs (cell with vacuum): 1.8 min (28 atoms, 6 k-points) and 7.8 min (56 atoms, 3 k-points) on 16 vCPUs (AMD EPYC).", "HSE06 single point (112 atoms, 4 k-points, cell with vacuum): 54 min on 32 vCPUs (AMD EPYC).", "Together these used 43 vCPU-hours.", "These runs were for 3 cuts of its faces together."]}}